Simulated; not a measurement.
{"formula": "NaCl", "space_group": "Fm-3m", "property": "an insulator's gap by self-consistent GW, with excitons in the screening", "method": {"name": "QSGW with the vertex, starting from the crystal as relaxed in r²SCAN", "program": "VASP 6.6.1; our DFT code", "as_run": ["QSGW with the vertex, by VASP on top of our DFT code's G₀W₀, on the structure that r²SCAN relaxed in our DFT code, without spin–orbit coupling or phonons. Starting from HSE06, the levels and orbitals are iterated in both G and the screening, first plainly and then with the attraction between electrons and holes in the screening."], "by_quantity": ["band gap, least direct gap: QSGW with the vertex"], "in_general": "Quasiparticle self-consistent GW, with a vertex that adds the attraction between electrons and holes to its screening, and so removes most of plain QSGW's excess. A like method missed measured gaps by 0.3 eV on average over 101 crystals (Großmann and colleagues, 2025). Spin–orbit coupling and phonons, which both narrow gaps, are left out. Our DFT code calculates the first step and VASP the further cycles. Our own scripts extrapolate the first step in plane waves and k-points, add the cycles' change, corrected for their coarse mesh, and interpolate onto denser bands.", "caveats": ["The vertex's step is from 27 k-points, with 7 filled bands and 52 empty ones. The numerical error is about ±0.22 eV, its largest part from the vertex's bands and cycles."]}, "notes": ["QSGW with the vertex, by VASP on top of our DFT code's G₀W₀, on the structure that r²SCAN relaxed in our DFT code, without spin–orbit coupling or phonons. Starting from HSE06, the levels and orbitals are iterated in both G and the screening, first plainly and then with the attraction between electrons and holes in the screening.", "The attraction between electrons and holes makes the electrons screen more strongly, and that is what narrows the gap."], "caution": "Some of these results are doubtful; see the notes after them.", "structure": {"cell": {"a": 5.606}, "sites": [["Na", "4a", 0, 0, 0], ["Cl", "4b", 0.5, 0.5, 0.5]], "relaxed_in": "r²SCAN", "starting_structure": "a measured one from the Crystallography Open Database"}, "values": {"band_gap_by_QSGW_with_the_vertex_in_eV": 8.81, "least_direct_gap_by_QSGW_with_the_vertex_in_eV": 8.81}, "notes_on_the_results": {"notes": ["Band gap by QSGW with the vertex: 8.81 eV, direct, at Γ. Other k-points, in another valley or along a flat band, lie so near an edge in energy that whether the gap is direct is too close to tell.", "Between the two edge states HSE06 gives a gap of 6.56 eV, one step of GW from it gives 8.82, QSGW gives 9.78 and QSGW with the vertex gives 8.81."], "on_the_method": {"uncertainty_of_the_calculation": {"band gap": "0.22 eV"}}}, "run_times": {"this_calculation": ["Our DFT code, G₀W₀@HSE06 quasiparticle energies with their ground state, 2 runs (2 atoms, 108 bands, 100 eV screening cutoff): 10 s (4×4×4 k-mesh) and 19 s (128 k-points) on 4 vCPUs (Intel Xeon).", "Our DFT code, G₀W₀@r²SCAN quasiparticle energies with their ground state, 4 runs (2 atoms, 2×2×2 k-mesh): from 1 s (108 bands, 100 eV screening cutoff) to 85 s (1,478 bands, 600 eV screening cutoff) on 4 vCPUs (Intel Xeon), summing to 2.0 min.", "Our DFT code, r²SCAN single point with band energies, 2 runs (2 atoms, 6×6×6 k-mesh): 1 s (bands at 3 k-points) and 3 s (bands at 9 k-points) on 4 vCPUs (Intel Xeon)."]}}